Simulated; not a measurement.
{"formula": "CdZn7Se8", "space_group": "F-43m", "property": "point defect", "of": {"defect": "N on Se's site", "site": ["Se", "16e", 0.8692, 0.8692, 0.8692]}, "method": {"name": "HSE06 supercell at one k-point, with the atoms held where r²SCAN left them after a search in PBEsol, and corrected for its size", "program": "VASP 6.6.1, with our DFT code for the band gap and the permittivities, and pydefect 0.10.1 for the correction", "known_error": "Only two deep acceptors' levels were checked, which were 0.06 and 0.13 eV deeper than measured."}, "notes": ["Only the nearest neighbours are listed, so longer bonds may be left out.", "A shallow level's depth isn't the hybrid's own, since the model takes its mass and permittivity from the study in r²SCAN.", "The remaining notes are on the crystal's structure and ground state.", "The gap in r²SCAN is typically 20 to 30% too narrow, by our tests."], "caution": "Some of these results are doubtful; see the notes after them.", "structure": {"cell": {"a": 11.452}, "sites": [["Cd", "4a", 0, 0, 0], ["Zn", "4b", 0.5, 0.5, 0.5], ["Zn", "24g", 0.0007, 0.25, 0.25], ["Se", "16e", 0.3749, 0.3749, 0.3749], ["Se", "16e", 0.8692, 0.8692, 0.8692]], "relaxed_in": "r²SCAN", "starting_structure": "an ordered model of a disordered alloy, made by putting other elements into a structure from the Materials Project or the Crystallography Open Database and relaxing it with the learned potential PET-OMat"}, "values": {"host_band_gap_eV": 2.21, "stable_charges": [0, -1], "transition_levels": [{"charges": "0/-1", "above_valence_band_eV": 0.12, "below_conduction_band_eV": 2.09, "kind": "shallow acceptor"}]}, "ground_state": {"method": "r²SCAN", "program": "our DFT code", "energy_above_hull_meV_per_atom": 12, "magnetic_order": "none"}, "notes_on_the_results": {"notes": ["Charges from +1 to −1 were calculated, in a supercell of 64 atoms whose images lie 11.5 Å apart. There, at one mean-value k-point, away from Γ, VASP relaxed nine defect structures with PBEsol, and then, with r²SCAN, the best at each charge that the defect held. A relaxation stops, often at its first step in the second functional, once it is predicted to gain under 4 meV more in the first or 8 meV in the second, and that gain is counted. One that runs out of steps may have up to 50 meV left. The size correction (after Kumagai and Oba) uses a static permittivity of 9.6. Of two sites it is on the one that is lowest at a charge of −1, by 0.19 eV in PBEsol. Its other charges were started only there, and on another site its levels may differ.", "VASP then ran HSE06 on two of the defect's structures and on the perfect cell, with the atoms held. Those are the states that were stable in r²SCAN or might become so, and the hybrid hasn't tested any other charge. The valence-band top is the perfect cell's highest level, moved by r²SCAN's step from its k-point to the true top, and the gap of 2.2 eV is HSE06's by our DFT code.", "As the Fermi level rises through the gap, the defect's charge goes from 0 to −1. (0/−1) is shallow: no deeper state of its hole was found, and a hydrogen-like model with a calculated band mass of 0.8 free-electron masses binds it by roughly 0.12 eV. No positive state was found to be stable in the gap.", "Counting from the valence-band top, the study from r²SCAN's energies, in the same gap, has (0/−1) shallow, about 0.12 eV from the valence-band top by a hydrogen-like model.", "At a charge of −1, it has 3 Zn at 1.95 Å and 1 Cd at 2.18 Å, where Se had 3 Zn at 2.45 Å and 1 Cd at 2.60 Å.", "In HSE06 some of the charge is in a band at a charge of 0, so that state is left out.", "These further numbers aren't settled. A state at a charge of 0 isn't counted, since some of the charge is in a band. If it is counted, then by HSE06's own states, at 0 and −1, (0/−1) lies 0.18 eV above the valence-band top. The energy of so spread a hole depends on the cell. At its one k-point, the perfect crystal's highest filled level lies 0.12 eV below the valence-band top, and the hole gains up to 0.09 eV by exchange with itself."]}, "run_times": {"this_property": ["Our DFT code, r²SCAN single point (16 atoms, 3×3×3 k-mesh): 6 s on 4 vCPUs (AMD EPYC).", "Our DFT code, HSE06 single point (16 atoms, 3×3×3 k-mesh): 28 s on 16 vCPUs (AMD EPYC).", "Our DFT code, r²SCAN single point with band energies (16 atoms, 4×4×4 k-mesh, bands at 4 k-points): 8 s on 4 vCPUs (AMD EPYC).", "Our DFT code, r²SCAN DFPT Γ-point phonons, permittivity and Born charges with their ground state (16 atoms, 4×4×4 k-mesh, 4×4×4 k-mesh for the density and further k-points of its own for the field's response): 78 s on 16 vCPUs (AMD EPYC).", "pydefect, finite-size charge corrections, 9 runs: 2 to 4 s each on 4 vCPUs, summing to 24 s.", "Its runs, timed or not, include those on the perfect crystal, and the semilocal search for the defect's structures."]}}